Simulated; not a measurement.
{"formula": "Pt2TeSe", "space_group": "R3m", "property": "Bader charges", "method": {"name": "r²SCAN+rVV10, with Bader's analysis of the density", "program": "our DFT code", "known_error": "In our tests on over 100 crystals, our DFT code's and VASP's mean charges of an element differed by 0.01 e in the median, and by about 0.3 e at most, in perchlorates, where our DFT code's match a calculation with all the electrons."}, "notes": ["Sites are numbered by element in the order of the structure's list, and are given only where an element's atoms differ by 0.05 e or more.", "A Bader charge is not an oxidation state: in a salt it's usually smaller, and in an alloy it also counts how the atoms share the space.", "Our own script averages the atoms' charges, and gives any maximum of the density on a bond between two like atoms of a non-metal or metalloid to those atoms.", "Electrons between the atoms, as in an electride, count as an atom's unless the density has a maximum there.", "The values leave out spin–orbit coupling."], "values": {"mean_charges_e": {"Pt": -0.21, "Te": 0.46, "Se": -0.04}, "charges_of_unlike_sites_e": {"Pt1": -0.06, "Pt2": -0.36}, "mean_basin_volumes_Å3": {"Pt": 18.9, "Te": 25.5, "Se": 21.6}}, "structure": {"cell": {"a": 3.848, "c": 19.864}, "sites": [["Pt", "3a", 0, 0, 0], ["Pt", "3a", 0, 0, 0.2559], ["Te", "3a", 0, 0, 0.5229], ["Se", "3a", 0, 0, 0.7204]], "relaxed_in": "r²SCAN+rVV10", "starting_structure": "a calculated one from the Alexandria database"}, "ground_state": {"method": "r²SCAN+rVV10", "program": "our DFT code", "energy_above_hull_meV_per_atom": 53, "magnetic_order": "none"}, "run_times": {"this_property": ["Our DFT code, r²SCAN+rVV10 single point with Bader charges (4 atoms, 2,916 k-points): 45 s on 4 vCPUs (Intel Xeon)."]}}